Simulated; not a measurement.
{"material": "amorphous Zn₀.₇Sc₀.₃O₁.₁₅ on 4H-SiC", "family": "amorphous insulators on GaN and silicon carbide", "design": {"channel": "4H-SiC", "host": "Zn", "guest": "Sc", "share": 0.3, "nitrogen": 0}, "what": "one cell of amorphous Zn₀.₇Sc₀.₃O₁.₁₅", "formula": "Sc18Zn42O69", "method": "Quenched from the melt with the learned potential PET-MAD, which also gave the vibrations, and relaxed with its cell in r²SCAN (our DFT code). The gap with vibrations is from one snapshot, so its difference from the gap at rest is noisy. A gap is at Γ. It passes over one filled level for every 20 anions, and up to as many empty ones that are spread over fewer than ten atoms. The optical permittivity is from r²SCAN in VASP.", "check_against_measurements": {"summary": "Barriers for holes were compared with 18 photoemission values from three groups, mostly of simple oxides on GaN. A change of insulator within one group's values was 0.63 eV off, against 1.03 eV for predicting no change, but among the metal oxides alone it was hardly better than predicting no change. Barriers for electrons failed the same check (1.6 eV off, no better than no change), and oxynitrides, the interface's own dipole and the other properties are unchecked.", "properties": {"barrier for holes": {"bar": "missed, with an error in a change of 0.63 eV, where 0.5 was allowed and predicting no change gives 1.03", "least_change_taken_as_resolved": "0.65 eV"}}, "failed": {"barrier for electrons": "an error in a change of 1.63 eV, against a bar of 0.50 and 1.60 for predicting no change"}}, "known_limit": "Against 12 measured cases on GaN and SiC, ten of this method's conduction edges were within about 0.8 eV, as often high as low. MgO's was about 3 eV too low, and that of an oxide of Al and Ti 1.5 eV too high. So a change in the barrier for electrons between insulators was no better than predicting none.", "caveats": ["By our own rule, a cell is partly crystallised if its cations' strongest Bragg peak is over half a perfect crystal's. Glassy ones have 0.15 to 0.4 of it, and some lie between.", "The hybrid's gaps of these glasses can miss those of real films by about 2 eV either way. Silica's is 9.9 eV against a measured 8.9 (Afanas'ev and Stesmans, 2000), and MgO's barriers on GaN are 2.3 eV for holes and 0.1 for electrons, against a measured 1.2 and 2.8 (Supardan and colleagues, 2019)."], "quench_ps": 15.3, "partly_crystallised": false, "density_g_cm3": 4.748, "optical_permittivity_zz": 3.973, "gap_ev": {"r2scan": 2.3, "hse06": 3.494, "dielectric_dependent_pbe0": 4.24, "dielectric_dependent_pbe0_with_vibrations": 4.041}, "cations": {"Sc": {"anions_around": 5.444, "median_bond_angstrom": 2.097}, "Zn": {"anions_around": 3.976, "median_bond_angstrom": 1.976}}, "largest_force_left_ev_angstrom": 0.015, "structure_from_learned_potential": {"lattice_angstrom": [[11.776, 0.0, 0.0], [0.0, 11.776, 0.0], [0.0, 0.0, 11.776]], "sites_fractional": [["O", 0.6131, 0.1924, 0.8939], ["Zn", 0.5026, 0.334, 0.3859], ["O", 0.5173, 0.0674, 0.1464], ["Zn", 0.8031, 0.0386, 0.4061], ["O", 0.6796, 0.5697, 0.185], ["O", 0.9846, 0.5438, 0.4387], ["O", 0.7741, 0.0894, 0.0393], ["O", 0.5574, 0.9335, 0.9652], ["Sc", 0.7075, 0.8193, 0.3452], ["Zn", 0.3532, 0.4592, 0.7446], ["O", 0.7622, 0.092, 0.5619], ["O", 0.1004, 0.2314, 0.8696], ["O", 0.3548, 0.2931, 0.7126], ["O", 0.4444, 0.4487, 0.0548], ["Zn", 0.9837, 0.4097, 0.342], ["O", 0.6964, 0.9874, 0.2911], ["Zn", 0.324, 0.9773, 0.6747], ["O", 0.1472, 0.675, 0.7645], ["Sc", 0.026, 0.075, 0.7675], ["Zn", 0.2929, 0.3466, 0.5626], ["Sc", 0.7654, 0.2991, 0.3929], ["Zn", 0.9978, 0.7521, 0.7002], ["Zn", 0.5975, 0.5764, 0.8162], ["Zn", 0.2512, 0.2022, 0.8054], ["Zn", 0.7143, 0.6804, 0.5977], ["Sc", 0.0154, 0.816, 0.2215], ["O", 0.4112, 0.0191, 0.3527], ["Sc", 0.9114, 0.6986, 0.4606], ["Zn", 0.9339, 0.8447, 0.9567], ["Sc", 0.3551, 0.0152, 0.1817], ["O", 0.0252, 0.5177, 0.2095], ["O", 0.8726, 0.6491, 0.6243], ["O", 0.508, 0.6799, 0.045], ["O", 0.0746, 0.2806, 0.3484], ["Sc", 0.4964, 0.2139, 0.765], ["O", 0.3848, 0.2048, 0.9147], ["O", 0.2883, 0.7498, 0.9486], ["O", 0.871, 0.1693, 0.7925], ["O", 0.661, 0.4725, 0.9233], ["Sc", 0.4921, 0.7335, 0.2177], ["Zn", 0.2309, 0.7452, 0.1501], ["O", 0.6085, 0.2016, 0.4078], ["O", 0.08, 0.7826, 0.0713], ["O", 0.4251, 0.605, 0.7892], ["Zn", 0.9292, 0.0507, 0.062], ["Zn", 0.5592, 0.0839, 0.3087], ["Zn", 0.2078, 0.7692, 0.4829], ["Zn", 0.6823, 0.8527, 0.8766], ["O", 0.7347, 0.664, 0.4291], ["Zn", 0.1342, 0.4922, 0.0883], ["O", 0.0221, 0.9877, 0.9325], ["O", 0.4059, 0.3187, 0.2617], ["O", 0.055, 0.7752, 0.5356], ["O", 0.9937, 0.1974, 0.1209], ["Zn", 0.4182, 0.8473, 0.9933], ["O", 0.2866, 0.9231, 0.5205], ["Zn", 0.7063, 0.319, 0.9205], ["O", 0.3627, 0.84, 0.1828], ["O", 0.8548, 0.3453, 0.5303], ["Zn", 0.4241, 0.8743, 0.4422], ["Zn", 0.6271, 0.5651, 0.3478], ["O", 0.8592, 0.3638, 0.9674], ["Zn", 0.1119, 0.2495, 0.0267], ["Sc", 0.4739, 0.6988, 0.6384], ["Zn", 0.8614, 0.2111, 0.6269], ["O", 0.9468, 0.7191, 0.8561], ["O", 0.8344, 0.3904, 0.2564], ["Zn", 0.4882, 0.094, 0.9834], ["O", 0.9595, 0.4561, 0.7561], ["Sc", 0.1287, 0.5021, 0.7855], ["O", 0.8702, 0.1681, 0.3416], ["O", 0.2699, 0.4632, 0.8929], ["O", 0.8501, 0.6185, 0.0545], ["O", 0.6935, 0.6933, 0.8757], ["O", 0.4316, 0.4237, 0.514], ["O", 0.3497, 0.6925, 0.5193], ["O", 0.2687, 0.5882, 0.1194], ["O", 0.8839, 0.729, 0.2811], ["Zn", 0.0854, 0.2178, 0.4978], ["O", 0.6452, 0.4223, 0.4194], ["O", 0.2594, 0.2227, 0.4653], ["O", 0.054, 0.5321, 0.9501], ["Zn", 0.0109, 0.9357, 0.5246], ["Sc", 0.6737, 0.9701, 0.1115], ["Zn", 0.6081, 0.1525, 0.5661], ["O", 0.8405, 0.8816, 0.4717], ["Sc", 0.2568, 0.0631, 0.4177], ["O", 0.6062, 0.8051, 0.6152], ["O", 0.6466, 0.8037, 0.1812], ["O", 0.2225, 0.1118, 0.2509], ["O", 0.4048, 0.8402, 0.7269], ["Zn", 0.9154, 0.4843, 0.5952], ["Zn", 0.7487, 0.0938, 0.8752], ["Sc", 0.2429, 0.2975, 0.2882], ["O", 0.4808, 0.071, 0.6639], ["Zn", 0.34, 0.3385, 0.9959], ["O", 0.5418, 0.7997, 0.3734], ["Sc", 0.8869, 0.5579, 0.9041], ["Sc", 0.0217, 0.121, 0.2806], ["Sc", 0.6982, 0.7023, 0.0497], ["O", 0.0822, 0.0439, 0.4305], ["O", 0.71, 0.9689, 0.7696], ["O", 0.9644, 0.9332, 0.6859], ["Zn", 0.5951, 0.4908, 0.0732], ["Sc", 0.3706, 0.5914, 0.9752], ["Zn", 0.1056, 0.6946, 0.9337], ["O", 0.3199, 0.9946, 0.0147], ["Zn", 0.3625, 0.5515, 0.4354], ["O", 0.9753, 0.9743, 0.204], ["O", 0.4655, 0.5858, 0.302], ["Zn", 0.5595, 0.9332, 0.7027], ["Zn", 0.1852, 0.9803, 0.9376], ["O", 0.2115, 0.4596, 0.6482], ["Sc", 0.8574, 0.5686, 0.2114], ["Zn", 0.8777, 0.3113, 0.1203], ["O", 0.0294, 0.1828, 0.6368], ["O", 0.2127, 0.3401, 0.1114], ["Zn", 0.5895, 0.4246, 0.5796], ["Zn", 0.803, 0.9456, 0.6347], ["O", 0.1507, 0.747, 0.3129], ["O", 0.6001, 0.5718, 0.6489], ["Zn", 0.2906, 0.7421, 0.7828], ["Zn", 0.9518, 0.3088, 0.8364], ["Zn", 0.1256, 0.5823, 0.3316], ["O", 0.6074, 0.2878, 0.6638], ["O", 0.2077, 0.0387, 0.7728], ["O", 0.7847, 0.8582, 0.0183], ["Zn", 0.3743, 0.4795, 0.2094], ["O", 0.2445, 0.472, 0.3442]]}, "structure_after_r2scan": {"lattice_angstrom": [[11.683, -0.006, -0.148], [-0.006, 11.76, -0.085], [-0.148, -0.085, 11.861]], "sites_fractional": [["O", 0.611, 0.1785, 0.8912], ["Zn", 0.5003, 0.3308, 0.3897], ["O", 0.5209, 0.064, 0.1426], ["Zn", 0.8018, 0.0396, 0.412], ["O", 0.6783, 0.5658, 0.1829], ["O", 0.9844, 0.5449, 0.4357], ["O", 0.7754, 0.0848, 0.0359], ["O", 0.5635, 0.9228, 0.9615], ["Sc", 0.7122, 0.8196, 0.3426], ["Zn", 0.3514, 0.4602, 0.7446], ["O", 0.7592, 0.088, 0.5665], ["O", 0.0964, 0.2392, 0.8678], ["O", 0.3526, 0.2956, 0.7119], ["O", 0.4346, 0.4495, 0.068], ["Zn", 0.9856, 0.4082, 0.3419], ["O", 0.7016, 0.9869, 0.2888], ["Zn", 0.3239, 0.9795, 0.675], ["O", 0.1464, 0.6743, 0.7636], ["Sc", 0.0246, 0.0792, 0.7673], ["Zn", 0.2896, 0.3489, 0.5617], ["Sc", 0.7642, 0.3009, 0.3936], ["Zn", 0.003, 0.7575, 0.7005], ["Zn", 0.5981, 0.569, 0.8137], ["Zn", 0.248, 0.2106, 0.8042], ["Zn", 0.7135, 0.684, 0.5928], ["Sc", 0.0134, 0.8181, 0.2229], ["O", 0.4149, 0.0183, 0.3493], ["Sc", 0.9149, 0.6998, 0.4615], ["Zn", 0.9438, 0.8526, 0.967], ["Sc", 0.3572, 0.0163, 0.1798], ["O", 0.0246, 0.5134, 0.2095], ["O", 0.8747, 0.6538, 0.6236], ["O", 0.5108, 0.6767, 0.0428], ["O", 0.0761, 0.2797, 0.3526], ["Sc", 0.496, 0.2169, 0.7651], ["O", 0.3839, 0.2066, 0.9131], ["O", 0.2882, 0.7474, 0.9474], ["O", 0.8685, 0.1713, 0.7917], ["O", 0.6095, 0.4465, 0.9148], ["Sc", 0.493, 0.7328, 0.2169], ["Zn", 0.2296, 0.7479, 0.1541], ["O", 0.6091, 0.1996, 0.4106], ["O", 0.0786, 0.7867, 0.0738], ["O", 0.4232, 0.6069, 0.7861], ["Zn", 0.9329, 0.0563, 0.0612], ["Zn", 0.5636, 0.0821, 0.3056], ["Zn", 0.2114, 0.7735, 0.4821], ["Zn", 0.6966, 0.8384, 0.8773], ["O", 0.7363, 0.6641, 0.4275], ["Zn", 0.1303, 0.4941, 0.0872], ["O", 0.0278, 0.9968, 0.9335], ["O", 0.4032, 0.3139, 0.2646], ["O", 0.0595, 0.7786, 0.5351], ["O", 0.9916, 0.2034, 0.1246], ["Zn", 0.4216, 0.8435, 0.9919], ["O", 0.2938, 0.9252, 0.5187], ["Zn", 0.6983, 0.313, 0.9177], ["O", 0.3646, 0.841, 0.1786], ["O", 0.8532, 0.3473, 0.5334], ["Zn", 0.4324, 0.8771, 0.4441], ["Zn", 0.628, 0.5629, 0.3465], ["O", 0.8468, 0.3661, 0.9666], ["Zn", 0.1054, 0.2503, 0.0251], ["Sc", 0.4736, 0.6999, 0.6398], ["Zn", 0.8581, 0.2126, 0.6266], ["O", 0.9513, 0.7323, 0.8574], ["O", 0.8326, 0.3885, 0.2578], ["Zn", 0.4873, 0.0892, 0.9792], ["O", 0.951, 0.4618, 0.7596], ["Sc", 0.1254, 0.5021, 0.7862], ["O", 0.8698, 0.1683, 0.3494], ["O", 0.27, 0.4627, 0.8908], ["O", 0.8512, 0.6127, 0.0567], ["O", 0.7104, 0.6738, 0.8783], ["O", 0.4304, 0.4232, 0.5151], ["O", 0.3531, 0.6942, 0.5165], ["O", 0.2657, 0.5928, 0.1182], ["O", 0.8841, 0.729, 0.2827], ["Zn", 0.0886, 0.2155, 0.5005], ["O", 0.643, 0.4227, 0.4214], ["O", 0.2618, 0.2207, 0.4661], ["O", 0.0553, 0.5406, 0.9484], ["Zn", 0.0137, 0.9392, 0.5262], ["Sc", 0.6766, 0.9671, 0.1091], ["Zn", 0.6051, 0.1509, 0.5682], ["O", 0.8419, 0.8815, 0.4725], ["Sc", 0.2602, 0.0627, 0.4144], ["O", 0.6034, 0.8079, 0.6133], ["O", 0.649, 0.8017, 0.1801], ["O", 0.2214, 0.1106, 0.2494], ["O", 0.4045, 0.8413, 0.729], ["Zn", 0.9116, 0.4883, 0.5963], ["Zn", 0.7509, 0.0876, 0.8722], ["Sc", 0.2399, 0.2949, 0.2838], ["O", 0.4823, 0.0706, 0.667], ["Zn", 0.3388, 0.3372, 0.9973], ["O", 0.5453, 0.8028, 0.3692], ["Sc", 0.8877, 0.5785, 0.8981], ["Sc", 0.0184, 0.1222, 0.283], ["Sc", 0.6996, 0.6975, 0.054], ["O", 0.0842, 0.042, 0.4288], ["O", 0.7169, 0.9554, 0.7726], ["O", 0.9672, 0.9346, 0.6847], ["Zn", 0.59, 0.4862, 0.0709], ["Sc", 0.3686, 0.588, 0.9776], ["Zn", 0.1137, 0.7002, 0.9347], ["O", 0.3288, 0.9941, 0.0102], ["Zn", 0.3663, 0.5517, 0.4351], ["O", 0.9741, 0.9762, 0.2015], ["O", 0.4658, 0.5875, 0.3028], ["Zn", 0.5591, 0.9319, 0.7133], ["Zn", 0.192, 0.9901, 0.9316], ["O", 0.2046, 0.4576, 0.6488], ["Sc", 0.8578, 0.5659, 0.2134], ["Zn", 0.8724, 0.3161, 0.1175], ["O", 0.0268, 0.1805, 0.6344], ["O", 0.2099, 0.3408, 0.1105], ["Zn", 0.5906, 0.4247, 0.5815], ["Zn", 0.8022, 0.941, 0.6344], ["O", 0.1508, 0.7488, 0.3131], ["O", 0.6032, 0.5744, 0.6488], ["Zn", 0.2936, 0.7385, 0.783], ["Zn", 0.9419, 0.3155, 0.8386], ["Zn", 0.1252, 0.5836, 0.3313], ["O", 0.609, 0.2884, 0.6657], ["O", 0.2079, 0.0448, 0.7709], ["O", 0.7902, 0.851, 0.022], ["Zn", 0.3682, 0.4792, 0.2149], ["O", 0.245, 0.4728, 0.342]]}, "run_times": ["r²SCAN and HSE06 on the channel's crystal in our DFT code (8 atoms): 8 s on 16 vCPUs (Intel Xeon).", "melt, quench and vibrations of the glass with PET-MAD, 6 runs (129 atoms): 2,349 to 2,525 s each on 4 vCPUs (AMD EPYC).", "r²SCAN relaxation of the glass in our DFT code, 6 runs (129 atoms): 140 to 908 s each on 16 vCPUs (AMD EPYC, Intel Xeon).", "levels of the glass in our DFT code, once with HSE06 and twice with dielectric-dependent PBE0, 6 runs (129 atoms): 448 to 1,075 s each on 16 vCPUs (AMD EPYC, Intel Xeon).", "melt and quench of the insulator on the channel with PET-MAD, 10 runs (296 atoms): 788 to 2,627 s each on 16 vCPUs (AMD EPYC, Intel Xeon).", "r²SCAN relaxation of the stack in our DFT code, 10 runs (392 atoms): 225 to 623 s each on 16 vCPUs (AMD EPYC, Intel Xeon)."]}